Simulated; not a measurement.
{"formula": "Ti2Co4Ga3", "space_group": "P-3m1", "property": "relaxed structure and formation energy", "method": {"name": "r²SCAN", "program": "dft", "known_error": "On magnetic metals in our tests, it missed measured formation enthalpies by 0.08 eV per atom and volumes by 2% on average. Its competing phases and elements may have used any of our builds. Put on one zero, their energies agreed within 0.13 meV per atom in nine of ten, but about one magnetic run in fifty ended in another state."}, "notes": ["The hull is built from a list of measured and predicted phases of these elements, in the same method. Most of those were relaxed by a learned potential and then loosely by DFT, which in a few left the potential's cell as it was.", "In our tests the cohesive energies of 22 transition metals missed by 0.4 eV per atom on average, and a compound carries its elements' errors in proportion.", "The states at the Fermi level are averaged over about 0.1 eV.", "A label such as Co1 counts that element's sites, in the structure's order.", "The formation energy is relative to ω-Ti (lower in r²SCAN than its usual form), ferromagnetic fcc Co (lower in r²SCAN than its usual form) and α-Ga.", "Our list of phases has no other structure of this formula, so none was compared.", "r²SCAN puts the magnetic metals Cr, Fe and Co too low in energy beside many of their compounds, so one that has been made can seem unstable, most of all where that element is among its competing phases. In our tests, the formation energies of CoSb, Co₂P, Zr₂Co, HfCo₂, FeGe, FeSi and Cr₃Si lay about 0.1 to 0.2 eV per atom above measured ones, but those of Pt's alloys with Cr or Fe (CrPt₃, FePt, FePt₃ and Fe₃Pt) lay about as far below.", "r²SCAN can give a metal moments that are too large, or that the real one lacks, and can choose the wrong order."], "caution": "Some of these results are doubtful; see the notes after them.", "values": {"formation_energy_eV_per_atom": -0.388, "energy_above_hull_meV_per_atom": 80, "cohesive_energy_eV_per_atom": 4.48, "band_gap_eV": 0.0, "states_at_fermi_level_per_eV_per_atom": 0.35, "unenhanced_sommerfeld_coefficient_mJ_per_K2_per_mol_of_atoms": 0.82, "density_g_per_cm3": 7.79, "volume_Å3_per_atom": 12.81, "magnetic_order": "ferromagnetic", "kind_of_order_is_decided_in_this_method": false, "net_moment_μB_per_formula_unit": 4.87, "dimensions_of_bonding": 3, "is_polar": false, "nearest_neighbours_Å": {"Co–Co": 2.36, "Co–Ga": 2.4, "Ti–Co": 2.45}, "neighbours": {"Ti": "7 Co (1 at 2.45, 3 at 2.54 and 3 at 2.62 Å) and 7 Ga (1 at 2.79 and 6 at 2.90 Å)", "Co1": "1 Co at 2.36 Å, 4 Ga (3 at 2.48 and 1 at 2.64 Å) and 3 Ti at 2.62 Å", "Co2": "4 Ga (1 at 2.40 and 3 at 2.55 Å) and 4 Ti (1 at 2.45 and 3 at 2.54 Å)", "Ga1": "8 Co (6 at 2.55 and 2 at 2.64 Å) and 6 Ti at 2.90 Å", "Ga2": "4 Co (1 at 2.40 and 3 at 2.48 Å), 3 Ga at 2.68 Å and 4 Ti (1 at 2.79 and 3 at 2.90 Å)"}, "lowest_mixture_of_other_formulas": [{"formula": "Co2TiGa", "space_group": "Fm-3m", "share_of_atoms": 0.815, "formation_energy_eV_per_atom": -0.509, "structure_is_from": "the Materials Project"}, {"formula": "TiCoGa5", "space_group": "P4/mmm", "share_of_atoms": 0.13, "formation_energy_eV_per_atom": -0.321, "structure_is_from": "the Materials Project"}, {"formula": "CoGa2", "space_group": "P4/mmm", "share_of_atoms": 0.056, "formation_energy_eV_per_atom": -0.204, "structure_is_by_analogy": true}], "energy_above_that_mixture_meV_per_atom": 80}, "structure": {"cell": {"a": 4.176, "c": 7.633}, "sites": [["Ti", "2d", "1/3", "2/3", 0.2122], ["Co", "2c", 0, 0, 0.3453], ["Co", "2d", "1/3", "2/3", 0.8914], ["Ga", "1a", 0, 0, 0], ["Ga", "2d", "1/3", "2/3", 0.5772]], "relaxed_in": "r²SCAN", "before_relaxation": {"source": "a calculated one from the Alexandria database", "space_group": "C2/m", "cell": {"a": 7.617, "b": 3.921, "c": 7.771, "beta": 98.58}, "sites": [["Ti", "4i", 0.3268, 0, 0.7862], ["Co", "4i", 0.0189, 0, 0.327], ["Co", "4i", 0.3344, 0, 0.1077], ["Ga", "2a", 0, 0, 0], ["Ga", "4i", 0.3449, 0, 0.4251]]}}, "notes_on_the_results": {"notes": ["DFT reaches this structure both by itself and after a learned potential has taken the relaxation's first steps. No distortion of lower symmetry was looked for, except any that an order of spins or orbitals brings, so the crystal may be unstable against one.", "The crystal's relaxation began in space group C2/m with 9 atoms in the primitive cell, and ended within 0.03 Å of the higher symmetry of space group P-3m1.", "The magnetic order is undecided, since the lowest states are too close to rank with confidence."]}, "run_times": {"relaxation_and_ground_state": ["The learned potential PET-OMat, first guess at the structure, which DFT may not use (9 atoms): 13 s on 4 vCPUs (AMD EPYC).", "r²SCAN single point, 3 runs (9 atoms): from 13 s (300 k-points, light settings) to 17 s (96 k-points, spin-polarised) on 4 vCPUs, summing to 45 s.", "r²SCAN single point, 26 runs (spin-polarised, light settings): from 8 s (9 atoms, 392 k-points) to 55 s (36 atoms, 144 k-points) on 16 vCPUs, summing to 6.1 min.", "r²SCAN relaxation, 11 runs: from 10 s (9 atoms, 128 k-points, spin-polarised, 2 steps) to 72 s (18 atoms, 384 k-points, spin-polarised, 4 steps) on 16 vCPUs (AMD EPYC), summing to 5.8 min.", "r²SCAN single point with band energies, 3 runs (9 atoms, 768 k-points, spin-polarised): from 23 s (bands at 40 k-points) to 31 s (bands at 534 k-points) on 16 vCPUs (AMD EPYC), summing to 78 s.", "Together these used 3.6 vCPU-hours."]}}